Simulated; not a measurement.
{"formula": "Ba5Zn", "space_group": "P4/mmm", "property": "electric field gradients and quadrupole couplings", "method": {"name": "r²SCAN", "program": "dft", "known_error": "In our tests on 74 crystals, none a known magnet or with a U, 83 quadrupole couplings lay typically 10% from the measured ones, but small ones can be far off, and in four salts with nearly degenerate d orbitals Fe's Mössbauer splittings were mostly 1.6 to 3 times too large."}, "notes": ["The gradients are for atoms at rest. Vzz is the tensor's principal value of largest size. A coupling is the size of eQVzz/h, for the isotope's tabulated quadrupole moment Q (Stone, IAEA, INDC(NDS)-0833, 2021). A site's number counts its element's sites in the structure's order.", "The gradients are those of the magnetic state, whose order, uneven filling of the orbitals or slight distortion can give a site a gradient or an asymmetry that the structure's symmetry forbids. Where it makes a site's atoms differ, the largest is given. An NQR line leaves out the hyperfine field of that order, which would split it.", "The remaining notes are on the crystal's structure and ground state.", "r²SCAN can give a metal moments that are too large, or that the real one lacks, and can choose the wrong order."], "caution": "Some of these results are doubtful; see the notes after them.", "structure": {"cell": {"a": 4.252, "c": 18.316}, "sites": [["Ba", "1a", 0, 0, 0], ["Ba", "2g", 0, 0, 0.3966], ["Ba", "2h", 0.5, 0.5, 0.1949], ["Zn", "1d", 0.5, 0.5, 0.5]], "relaxed_in": "r²SCAN", "starting_structure": "a calculated one from the Alexandria database"}, "values": {"sites": {"Ba1": {"Vzz_1e21_V_per_m2": -6.71, "asymmetry": 0.0, "isotope": "137Ba", "quadrupole_coupling_size_MHz": 38.3, "highest_NQR_line_MHz": 19.1}, "Ba2": {"Vzz_1e21_V_per_m2": 2.46, "asymmetry": 0.0, "isotope": "137Ba", "quadrupole_coupling_size_MHz": 14.0, "highest_NQR_line_MHz": 7.01}, "Ba3": {"Vzz_1e21_V_per_m2": -5.2, "asymmetry": 0.0, "isotope": "137Ba", "quadrupole_coupling_size_MHz": 29.7, "highest_NQR_line_MHz": 14.8}, "Zn": {"Vzz_1e21_V_per_m2": 0.72, "asymmetry": 0.0, "Vzz_axis": "along c", "isotope": "67Zn", "quadrupole_coupling_size_MHz": 2.13, "highest_NQR_line_MHz": 0.64}}}, "ground_state": {"method": "r²SCAN", "program": "dft", "energy_above_hull_meV_per_atom": 6, "magnetic_order": "ferrimagnetic", "kind_of_order_is_decided_in_this_method": false}, "notes_on_the_results": {"notes": ["At Zn, a coarser mesh of k-points changes the gradient by 5%.", "At Ba1, Ba2 and Ba3, a coarser mesh of k-points may change the gradient by up to a quarter, or by 0.04 × 10²¹ V/m² where it is small.", "The remaining notes are on the crystal's structure and ground state.", "The magnetic order is undecided, since a rougher run with opposed spins, which are slight within the atomic spheres, ended near or below parallel spins and wasn't followed up."]}, "run_times": {"this_property": ["r²SCAN single point with electric field gradients, 2 runs (6 atoms, spin-polarised): 3.6 min (576 k-points) and 5.0 min (1,176 k-points) on 16 vCPUs (AMD EPYC)."]}}